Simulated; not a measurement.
{"formula": "K3Mg2CdF9", "space_group": "P-3m1", "property": "band gap", "method": {"name": "HSE06, without phonons or spin–orbit coupling, but for the values that name the coupling", "program": "dft"}, "values": {"band_gap_eV": 7.68, "gap_type": "indirect", "valence_top_at": "A", "conduction_bottom_at": "Γ", "least_direct_gap_eV": 7.74, "least_direct_gap_at": "Γ", "band_gap_with_spin_orbit_eV": 7.67}, "structure": {"cell": {"a": 5.796, "c": 7.154}, "sites": [["K", "1a", 0, 0, 0], ["K", "2d", "1/3", "2/3", 0.3319], ["Mg", "2d", "1/3", "2/3", 0.8468], ["Cd", "1b", 0, 0, 0.5], ["F", "3e", 0.5, 0, 0], ["F", "6i", 0.1754, 0.8246, 0.683]], "relaxed_in": "r²SCAN", "starting_structure": "a calculated one from the Alexandria database"}, "ground_state": {"method": "r²SCAN", "program": "dft", "energy_above_hull_meV_per_atom": 10, "band_gap_eV": 6.32, "magnetic_order": "none"}, "notes_on_the_results": {"notes": ["The gap with spin–orbit coupling is HSE06's, less the 0.01 eV that the coupling takes from the gap in r²SCAN on this structure."], "on_the_method": {"known_error": "In our tests on 19 halides to which it gave over 6 eV, HSE06 was 2 eV narrower than the measured gap on average."}}, "run_times": {"this_property": ["HSE06 single point with band energies (15 atoms, 36 k-points, bands at 3 k-points): 15 s on 16 vCPUs (Intel Xeon).", "r²SCAN+SOC single point with band energies (15 atoms, 4×4×4 k-mesh, with a search for the band edges over many further k-points): 11 s on 16 vCPUs (Intel Xeon).", "Together these used 6.9 vCPU-minutes.", "Of these, the runs added for a study of the band edges with spin–orbit coupling (methods run: r²SCAN+SOC) used 2.9 vCPU-minutes.", "A calculation may also rest on runs that weren't added for it."]}}